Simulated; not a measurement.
{"formula": "Ba2CaB6O12", "space_group": "R-3", "property": "infrared spectrum", "method": {"name": "r²SCAN, from the harmonic vibrations at Γ and the Born charges", "program": "dft", "known_error": "In our tests of r²SCAN on 200 measured infrared and Raman lines of 41 crystals, half of the frequencies were within 1.6% and nine in ten within 7%, soft ones worst, but no intensity was compared with a measurement."}, "notes": ["By symmetry, the optical modes are 10Ag + 10Eg, seen in Raman spectra alone; and 10Au + 10Eu, seen in infrared spectra alone.", "The lines are at their harmonic, transverse frequencies. Stability away from Γ wasn't calculated. Intensities are areas, averaged over directions and for a mole of the formula as it's written. A relative one has the largest as 100, and is null where symmetry forbids the line. Brackets give the direction of the field that is absorbed. Only the main shares of the kinetic energy are given. A line with no motion named may still stretch bonds.", "The remaining notes are on the crystal's structure and ground state.", "The gap in r²SCAN is typically 20 to 30% too narrow, by our tests."], "caution": "Some of these results are doubtful; see the notes after them.", "values": {"infrared_active_lines": 20, "strongest_line_cm-1": 1416, "its_intensity_km_per_mol": 6625, "total_intensity_km_per_mol": 16346, "highest_polar_longitudinal_frequency_cm-1": 1525, "lines": [{"frequency_cm-1": 91, "symmetry": "Ag", "relative_intensity": null, "raman_active": true, "kinetic_energy": "Ba 98%"}, {"frequency_cm-1": 96, "symmetry": "Eg", "relative_intensity": null, "raman_active": true, "kinetic_energy": "Ba 82%"}, {"frequency_cm-1": 112, "symmetry": "Eu (⊥ c)", "relative_intensity": 1, "raman_active": false, "kinetic_energy": "O 51%, Ba 23%, Ca 17%"}, {"frequency_cm-1": 114, "symmetry": "Au (∥ c)", "relative_intensity": 2, "raman_active": false, "kinetic_energy": "O 44%, Ba 41%"}, {"frequency_cm-1": 123, "symmetry": "Eu (⊥ c)", "relative_intensity": 5, "raman_active": false, "kinetic_energy": "O 61%, Ba 27%"}, {"frequency_cm-1": 130, "symmetry": "Eg", "relative_intensity": null, "raman_active": true, "kinetic_energy": "O 73%, B 17%"}, {"frequency_cm-1": 136, "symmetry": "Ag", "relative_intensity": null, "raman_active": true, "kinetic_energy": "O 75%, B 25%", "motion": "shifts B₃O₆ groups"}, {"frequency_cm-1": 147, "symmetry": "Eg", "relative_intensity": null, "raman_active": true, "kinetic_energy": "O 79%"}, {"frequency_cm-1": 186, "symmetry": "Ag", "relative_intensity": null, "raman_active": true, "kinetic_energy": "O 86%", "motion": "turns B₃O₆ groups"}, {"frequency_cm-1": 190, "symmetry": "Eu (⊥ c)", "relative_intensity": 5, "raman_active": false, "kinetic_energy": "O 73%, Ca 22%"}, {"frequency_cm-1": 196, "symmetry": "Au (∥ c)", "relative_intensity": 0, "raman_active": false, "kinetic_energy": "O 64%, Ca 21%", "motion": "turns B₃O₆ groups"}, {"frequency_cm-1": 221, "symmetry": "Au (∥ c)", "relative_intensity": 1, "raman_active": false, "kinetic_energy": "O 78%"}, {"frequency_cm-1": 233, "symmetry": "Eg", "relative_intensity": null, "raman_active": true, "kinetic_energy": "O 94%"}, {"frequency_cm-1": 252, "symmetry": "Eu (⊥ c)", "relative_intensity": 6, "raman_active": false, "kinetic_energy": "Ca 50%, O 44%"}, {"frequency_cm-1": 305, "symmetry": "Au (∥ c)", "relative_intensity": 6, "raman_active": false, "kinetic_energy": "Ca 61%, O 38%"}, {"frequency_cm-1": 309, "symmetry": "Ag", "relative_intensity": null, "raman_active": true, "kinetic_energy": "O 92%"}, {"frequency_cm-1": 402, "symmetry": "Eu (⊥ c)", "relative_intensity": 6, "raman_active": false, "kinetic_energy": "O 96%", "motion": "bends B₃O₆ groups"}, {"frequency_cm-1": 406, "symmetry": "Eg", "relative_intensity": null, "raman_active": true, "kinetic_energy": "O 98%", "motion": "bends B₃O₆ groups"}, {"frequency_cm-1": 485, "symmetry": "Eg", "relative_intensity": null, "raman_active": true, "kinetic_energy": "O 79%, B 21%", "motion": "bends B₃O₆ groups"}, {"frequency_cm-1": 490, "symmetry": "Eu (⊥ c)", "relative_intensity": 0, "raman_active": false, "kinetic_energy": "O 78%, B 21%", "motion": "bends B₃O₆ groups"}, {"frequency_cm-1": 604, "symmetry": "Ag", "relative_intensity": null, "raman_active": true, "kinetic_energy": "O 68%, B 31%", "motion": "bends B₃O₆ groups"}, {"frequency_cm-1": 606, "symmetry": "Au (∥ c)", "relative_intensity": 0, "raman_active": false, "kinetic_energy": "O 69%, B 31%", "motion": "bends B₃O₆ groups"}, {"frequency_cm-1": 640, "symmetry": "Ag", "relative_intensity": null, "raman_active": true, "kinetic_energy": "O 73%, B 27%", "motion": "bends B₃O₆ groups"}, {"frequency_cm-1": 646, "symmetry": "Au (∥ c)", "relative_intensity": 0, "raman_active": false, "kinetic_energy": "O 72%, B 27%", "motion": "bends B₃O₆ groups"}, {"frequency_cm-1": 685, "symmetry": "Eg", "relative_intensity": null, "raman_active": true, "kinetic_energy": "B 86%", "motion": "bends B₃O₆ groups"}, {"frequency_cm-1": 705, "symmetry": "Eu (⊥ c)", "relative_intensity": 0, "raman_active": false, "kinetic_energy": "B 84%, O 16%", "motion": "bends B₃O₆ groups"}, {"frequency_cm-1": 705, "symmetry": "Au (∥ c)", "relative_intensity": 12, "raman_active": false, "kinetic_energy": "B 72%, O 28%", "motion": "bends B₃O₆ groups"}, {"frequency_cm-1": 753, "symmetry": "Ag", "relative_intensity": null, "raman_active": true, "kinetic_energy": "B 68%, O 32%", "motion": "bends B₃O₆ groups"}, {"frequency_cm-1": 779, "symmetry": "Au (∥ c)", "relative_intensity": 0, "raman_active": false, "kinetic_energy": "O 100%", "motion": "stretches B–O symmetrically"}, {"frequency_cm-1": 780, "symmetry": "Ag", "relative_intensity": null, "raman_active": true, "kinetic_energy": "O 98%"}, {"frequency_cm-1": 965, "symmetry": "Eu (⊥ c)", "relative_intensity": 5, "raman_active": false, "kinetic_energy": "O 84%, B 16%", "motion": "stretches B–O"}, {"frequency_cm-1": 972, "symmetry": "Eg", "relative_intensity": null, "raman_active": true, "kinetic_energy": "O 86%", "motion": "stretches B–O"}, {"frequency_cm-1": 1116, "symmetry": "Au (∥ c)", "relative_intensity": 0, "raman_active": false, "kinetic_energy": "B 52%, O 48%", "motion": "stretches B–O antisymmetrically"}, {"frequency_cm-1": 1116, "symmetry": "Ag", "relative_intensity": null, "raman_active": true, "kinetic_energy": "B 51%, O 49%", "motion": "stretches B–O antisymmetrically"}, {"frequency_cm-1": 1238, "symmetry": "Eg", "relative_intensity": null, "raman_active": true, "kinetic_energy": "B 67%, O 33%", "motion": "stretches B–O"}, {"frequency_cm-1": 1245, "symmetry": "Eu (⊥ c)", "relative_intensity": 97, "raman_active": false, "kinetic_energy": "B 65%, O 35%", "motion": "stretches B–O"}, {"frequency_cm-1": 1416, "symmetry": "Eu (⊥ c)", "relative_intensity": 100, "raman_active": false, "kinetic_energy": "B 72%, O 28%", "motion": "stretches B–O"}, {"frequency_cm-1": 1421, "symmetry": "Eg", "relative_intensity": null, "raman_active": true, "kinetic_energy": "B 72%, O 28%", "motion": "stretches B–O"}, {"frequency_cm-1": 1513, "symmetry": "Au (∥ c)", "relative_intensity": 0, "raman_active": false, "kinetic_energy": "B 75%, O 25%", "motion": "stretches B–O"}, {"frequency_cm-1": 1538, "symmetry": "Ag", "relative_intensity": null, "raman_active": true, "kinetic_energy": "B 74%, O 26%", "motion": "stretches B–O"}]}, "structure": {"cell": {"a": 7.174, "c": 17.61}, "sites": [["Ba", "6c", 0, 0, 0.2084], ["Ca", "3a", 0, 0, 0], ["B", "18f", 0.0462, 0.218, 0.5839], ["O", "18f", 0.0009, 0.25, 0.9131], ["O", "18f", 0.0442, 0.2104, 0.4142]], "relaxed_in": "r²SCAN", "starting_structure": "a measured one from the Crystallography Open Database"}, "ground_state": {"method": "r²SCAN", "program": "dft", "energy_above_hull_meV_per_atom": 0, "magnetic_order": "none"}, "notes_on_the_results": {"notes": ["The second strongest line, at 1245 cm⁻¹, is 97% as strong as the strongest, so a small error could make them change places.", "The Born charges, as means over directions and each element's atoms, are 2.67 for Ba, 2.48 for Ca, 2.07 for B and −1.68 for O."]}, "run_times": {"this_property": ["r²SCAN DFPT Γ-point phonons, permittivity and Born charges with their ground state (21 atoms, 50 k-points, 50-point k-mesh for the density and further k-points of its own for the field's response): 24 s on 16 vCPUs (AMD EPYC)."]}}